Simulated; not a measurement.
{"formula": "AcNiH4", "space_group": "P2_1/m", "property": "magnetic ground state among collinear orders", "method": {"name": "r²SCAN", "program": "dft", "known_error": "On metals of V to Ni other than oxides and halides in our tests, it told rightly whether a magnet has a net moment or is an antiferromagnet in 82 of 96, made strong magnets' net moments 14% too large on average, and gave moments to 13 of 22 that have no magnetic order."}, "notes": ["The moments are spins alone, and a site's is that within a sphere whose radius is about 0.4 of its atom's shortest bond.", "The values with spin–orbit coupling rest on a further run, with no atom moved and the spins started along c. All the others leave it out.", "Plain r²SCAN's moments in the antiferromagnetic metals that we tested were about right where the measured ones are large, but 1 to 2 μB too high where those are about 2 μB or less. Plain r²SCAN also gives moments, small or large, to many metals that have no magnetic order."], "caution": "Some of these results are doubtful; see the notes after them.", "structure": {"cell": {"a": 4.368, "b": 4.856, "c": 6.464, "beta": 108.19}, "sites": [["Ac", "2e", 0.3608, 0.25, 0.7352], ["Ni", "2e", 0.1443, 0.25, 0.183], ["H", "2a", 0, 0, 0], ["H", "2e", 0.5033, 0.25, 0.157], ["H", "4f", 0.1793, 0.0122, 0.364]], "relaxed_in": "r²SCAN", "starting_structure": "a calculated one from the Open Quantum Materials Database"}, "values": {"magnetic_order": "antiferromagnetic", "kind_of_order_is_decided_in_this_method": true, "net_moment_μB_per_formula_unit": 0.0, "site_moments_μB": {"Ni": [0.41, -0.41]}, "with_spin_orbit": {"sizes_of_spin_moments_μB": {"Ni": 0.39}}, "without_it_on_the_same_k_points": {"sizes_of_spin_moments_μB": {"Ni": 0.4}}, "list_of_orders": [{"order": "the ground state's order (spins opposed in all of the Ni–Ni pairs at 3.34 Å, all at 4.32 Å and none at 4.96 Å)", "energy_meV_per_magnetic_atom": -9.8}, {"order": "spins opposed in all of the Ni–Ni pairs at 3.34 Å, all at 4.32 Å and all at 4.96 Å (0.3 μB on Ni)", "energy_meV_per_magnetic_atom": -6.2}, {"order": "spins opposed in all of the Ni–Ni pairs at 3.34 Å, none at 4.32 Å and all at 4.96 Å (0.3 μB on Ni)", "energy_meV_per_magnetic_atom": -6.0}, {"order": "spins opposed in all of the Ni–Ni pairs at 3.34 Å, none at 4.32 Å and none at 4.96 Å", "energy_meV_per_magnetic_atom": -1.5}, {"order": "no moments", "energy_meV_per_magnetic_atom": 0}]}, "ground_state": {"method": "r²SCAN", "program": "dft", "energy_above_hull_meV_per_atom": 0}, "notes_on_the_results": {"notes": ["By their coarse meshes of k-points, the list's energies can be several meV off.", "Spins are opposed in all of the Ni–Ni pairs at 3.35 Å and in all at 4.37 Å. The spins form alternating (102) layers, 2.2 Å apart. DFT often gives a metal weak moments that the real one lacks, so this one's may not be real.", "This is the lowest state found from 14 collinear starts. The list's distances and energies, per Ni, are from rougher runs with fewer k-points, on the structure relaxed from parallel spins. With the two compared states relaxed and with the full k-points, this state lies 10.9 meV per Ni below the state without moments."]}}